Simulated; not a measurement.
{"what": "The passage of one Ni atom through graphene with a six-atom hole (one ring) whose 6 rim atoms each carry one H.", "series": ["Metals through graphene with a six-atom hole (one ring) whose 6 rim atoms each carry one H (the metal changes)", "Ni through openings in graphene (the opening changes)", "Ni through sheets with a six-atom hole (one ring) whose 6 rim atoms each carry one H (the sheet changes)"], "method": "Plane-wave PAW DFT in our DFT code, with a smooth cutoff about 510 eV, Gaussian smearing of 0.05 eV, a dipole correction and a search for lower electronic states at each minimum and top. Structures, and every value that names no other method, are from r²SCAN+rVV10 on a shifted 2×2 k-mesh, at its own lattice constant. The values of HSE06+rVV10, rev-vdW-DF2, RPBE are single points at those structures, and not their own minima or saddles. HSE06's rVV10 has our DFT code's own fitted damping. RPBE has no dispersion. Each value under energies includes the change that r²SCAN+rVV10 gave on a shifted 4×4 k-mesh. The periodic cell is neutral, with one guest, and the sheet free-standing, with no substrate, metal film or field. Energies are static, with no zero-point or thermal terms, and with collinear spin and no spin–orbit coupling.", "search": "The learned potential PET-MAD-S 1.6 proposed the structures: it dropped the atom on up to ten spots of each face (or of one, where they're alike) and put it at 16 random places in the sheet, all within 3.4 Å of the defect's middle, and relaxed 6 ways through, of which 2 had their minima relaxed in DFT. The minima and tops given here were then relaxed in r²SCAN+rVV10, with every atom free and the cell fixed, the tops by a climbing elastic band. The atom was also dropped into the widest channel in r²SCAN+rVV10 itself. The path is the lowest over all those hops, which may be joined through copies by symmetry. Hops that looked far lower than the highest weren't climbed. No path was tried on which the atom stays behind in place of one of the sheet's, so a lower route may exist. The landings and the path were chosen on the coarser k-mesh. In choosing the deepest minimum, one more within 0.15 eV of the lowest was also compared on the finer one.", "lab_check": "The barriers are unchecked, as we found no measured one for a metal's passage through a known opening. Against related measurements, mostly on supported sheets or bulk crystals, r²SCAN+rVV10 missed two of our marks. Taking a top under the free atom's energy plus 0.3 eV as passable, it gave 4 of 5 reported outcomes (3 of them inferred with DFT's help), but not the only one that was blocked, Au at bilayer silica. For K on graphene it gave a binding 46% (0.46 eV) stronger, and a height just over 7% lower, than those on graphite, against marks of 25% and 7%. It met our marks on 6 bond lengths in graphene's holes (1.2% off on average; 4 are EXAFS fits of N-doped carbon powders) and on adatoms' sites and magnetism (5 of 6 right, but not Co's site).", "known_errors": "The search can miss a lower path or minimum. A second one, with other random starts and twice the effort, moved 5 of 58 random cases' barriers by over 0.1 eV: one down by 0.4 eV (53%), and four up by 8 to 14%. Another learned potential led DFT to a barrier over 0.1 eV lower in 2 of 27 (by 4 to 5%), and to such a deeper minimum in 1 of 28 (by 7% of its binding). Cells about twice as large moved 10 barriers by 0.05 eV on average (1.5% of their mean, but 45% of the smallest), and their binding energies by up to 7%, though the cases that depend most on the k-mesh weren't among them. In 4 cases VASP, on the same structures, differed by up to 0.02 eV in the barrier (at most 8%) and up to 0.13 eV in the binding energy (29% of that one).", "definitions": "A minimum counts if the guest has pulled none of the sheet's atoms from its place and lies within 4.2 Å of the defect's axis, or else only where no other was found. A landing is the lowest such one that an atom dropped from that side relaxed into, which can lie within the sheet, or at which the proposed paths stopped at over 0.5 Å from the middle on that side, if the way from there has the same top. A barrier is the path's top over that landing, so it leaves out the energy to get away again afterwards. The binding energy is the free atom's and the empty sheet's, less that of the deepest minimum that counts, which needn't lie on the path. A height is over the sheet's middle plane, as that lies about the atom. The solid metal is fcc Ni.", "empty_sheet": {"cell": "C66H6", "unstrained_lattice_constant_A": 2.455, "faces_are_alike": true, "widest_straight_channel_radius_to_the_nuclei_A": 1.82, "buckling_A": 0.02, "cell_moment_muB": {"r²SCAN+rVV10": 0.0, "HSE06+rVV10": 0.0, "rev-vdW-DF2": 0.0, "RPBE": 0.0}, "work_function_of_the_upper_face_eV": 4.26, "about": "This is the lowest form that was found from starts near the plain cut. One whose atoms have hopped to other sites could be lower.", "largest_move_as_the_opening_relaxed_A": 0.13}, "free_atom_moment_muB": {"r²SCAN+rVV10": 2.0, "HSE06+rVV10": 2.0, "rev-vdW-DF2": 2.0, "RPBE": 2.0}, "energies": {"barrier_from_above_eV": {"r²SCAN+rVV10": 0.87, "HSE06+rVV10": 0.78, "rev-vdW-DF2": 0.88, "RPBE": 0.94}, "binding_energy_eV": {"r²SCAN+rVV10": 1.45, "HSE06+rVV10": 0.74, "rev-vdW-DF2": 1.79, "RPBE": 1.15}, "top_over_the_free_atom_eV": {"r²SCAN+rVV10": -0.58, "HSE06+rVV10": 0.03, "rev-vdW-DF2": -0.92, "RPBE": -0.21}, "deepest_minimum_over_the_solid_metal_eV": {"r²SCAN+rVV10": 3.4}, "top_over_the_solid_metal_eV": {"r²SCAN+rVV10": 4.27}, "deepest_minimum_over_an_adatom_on_the_perfect_sheet_eV": {"r²SCAN+rVV10": -0.25, "HSE06+rVV10": -0.18, "rev-vdW-DF2": -0.28, "RPBE": -0.39}, "top_over_an_adatom_on_the_perfect_sheet_eV": {"r²SCAN+rVV10": 0.61, "HSE06+rVV10": 0.6, "rev-vdW-DF2": 0.59, "RPBE": 0.54}}, "agreement": {"barrier_from_above": "The 4 functionals span 0.16 eV (18% of r²SCAN+rVV10's value), and agree on the sign.", "binding_energy": "The 4 functionals span 1.05 eV (72% of r²SCAN+rVV10's value), and agree on the sign.", "top_over_the_free_atom": "The 4 functionals span 0.95 eV (164% of r²SCAN+rVV10's value), and differ in sign."}, "rates": {"about": "log₁₀ of the passages a second of an atom at the upper landing, by Arrhenius's law with an assumed, and not calculated, attempt frequency of 10¹³ per second. It leaves out getting away on the far side, and the atom's leaving by easier ways.", "at_100_C": {"r²SCAN+rVV10": 1.2, "HSE06+rVV10": 2.5, "rev-vdW-DF2": 1.1, "RPBE": 0.3, "spread_in_decades": 2.2}, "at_400_C": {"r²SCAN+rVV10": 6.5, "HSE06+rVV10": 7.2, "rev-vdW-DF2": 6.4, "RPBE": 6.0, "spread_in_decades": 1.2}}, "landing_from_above": {"height_A": 1.41, "nearest_neighbours_A": {"C": [1.97, 1.97, 2.08, 2.08]}, "guest_hirshfeld_moment_muB": 0.0, "guest_bader_charge_e": 0.47, "largest_move_of_a_sheet_atom_A": 0.78, "cell_moment_muB": {"r²SCAN+rVV10": 0.0, "HSE06+rVV10": 0.0, "rev-vdW-DF2": 0.0, "RPBE": 0.0}, "work_function_of_the_upper_face_eV": 3.85}, "top_of_the_path": {"height_A": -0.37, "nearest_neighbours_A": {"H": [1.73], "C": [1.9]}, "guest_hirshfeld_moment_muB": 0.35, "guest_bader_charge_e": 0.39, "largest_move_of_a_sheet_atom_A": 1.3, "cell_moment_muB": {"r²SCAN+rVV10": 0.0, "HSE06+rVV10": 0.0, "rev-vdW-DF2": 0.0, "RPBE": 0.0}, "work_function_of_the_upper_face_eV": 4.02, "energy_of_bending_the_sheet_alone_eV": 1.02}, "path": {"about": "From above to below, in r²SCAN+rVV10, without the finer mesh. Energies count from the landing from above, and the images' include the smearing's entropy.", "steps": [{"minimum_eV": 0.0, "height_A": 1.41, "nearest_neighbours_A": {"C": [1.97, 1.97, 2.08, 2.08]}}, {"hop": "climbed", "top_eV": 0.87, "images_height_A": [1.41, 1.15, 0.71, 0.33, -0.02, 0.01], "images_eV": [0.01, 0.31, 0.72, 0.9, 0.3, 0.25], "images_cell_moment_muB": [0, 0, 0, 0, 0, 0]}, {"minimum_eV": 0.25, "height_A": 0.01, "nearest_neighbours_A": {"H": [1.68, 1.68], "C": [1.93, 1.93]}}, {"hop": "climbed", "top_eV": 0.87, "images_height_A": [0.01, 0.01, -0.37, -0.99, -1.38, -1.57, -1.66, -1.64, -1.41], "images_eV": [0.25, 0.29, 0.87, 0.57, 0.0, 0.15, 0.14, 0.18, 0.0], "images_cell_moment_muB": [0.0, 0.0, 0.0, 0.0, 0.0, 0.0, 0.0, 0.0, 0.0], "its_dips_relaxed": [{"minimum_eV": 0.0, "height_A": -1.42, "nearest_neighbours_A": {"C": [1.97, 1.97, 2.08, 2.08]}}]}, {"minimum_eV": 0.0, "height_A": -1.41, "nearest_neighbours_A": {"C": [1.97, 1.97, 2.08, 2.08]}}], "crosses_this_far_from_the_axis_A": 1.2}, "structures": {"about": "Cartesian positions in Å, from r²SCAN+rVV10, of the guest and of 24 of the sheet's atoms about its way.", "cell": [[14.728, 0.0, 0.0], [-7.364, 12.755, 0.0], [0.0, 0.0, 14.0]], "empty": ["C -1.22 3.55 0.00", "C 0.00 2.89 -0.01", "C 2.47 -2.83 0.00", "C 2.51 -1.45 0.00", "C 2.51 1.45 -0.01", "C 3.69 0.72 0.00", "C 1.22 3.55 -0.01", "C 2.47 2.83 -0.01", "C 3.69 -0.72 0.00", "C -3.69 0.72 0.00", "C -2.47 -2.83 0.01", "C -1.22 -3.55 0.01", "C -3.69 -0.72 0.00", "C -2.51 -1.45 0.01", "C -2.50 1.45 0.00", "C -2.47 2.83 0.00", "C 0.00 -2.89 0.01", "C 1.22 -3.55 0.00", "H -1.57 -0.91 0.01", "H -1.57 0.91 0.00", "H 0.00 1.82 -0.01", "H 1.57 0.91 -0.01", "H 1.57 -0.91 0.00", "H 0.00 -1.82 0.01"], "landing_from_above": ["Ni -1.34 2.32 1.16", "C -1.22 3.57 -0.35", "C 0.01 2.86 -0.32", "C 2.47 -2.83 0.14", "C 2.51 -1.45 0.16", "C 2.50 1.45 0.07", "C 3.68 0.72 0.10", "C 1.23 3.55 -0.10", "C 2.47 2.83 0.00", "C 3.69 -0.72 0.13", "C -3.69 0.71 -0.11", "C -2.47 -2.83 0.09", "C -1.22 -3.55 0.13", "C -3.69 -0.72 -0.01", "C -2.50 -1.44 0.06", "C -2.49 1.42 -0.33", "C -2.48 2.84 -0.35", "C 0.00 -2.89 0.16", "C 1.22 -3.55 0.14", "H -1.58 -0.89 0.10", "H -1.66 0.87 -0.77", "H 0.08 1.88 -0.76", "H 1.56 0.92 0.11", "H 1.57 -0.91 0.17", "H 0.00 -1.82 0.19"], "top_of_the_path": ["Ni -0.86 0.65 -0.19", "C -1.23 3.55 0.27", "C 0.00 2.88 0.27", "C 2.48 -2.83 -0.13", "C 2.51 -1.45 -0.16", "C 2.51 1.44 -0.05", "C 3.69 0.72 -0.08", "C 1.22 3.54 0.11", "C 2.47 2.83 0.03", "C 3.69 -0.72 -0.11", "C -3.70 0.71 0.12", "C -2.45 -2.81 -0.15", "C -1.21 -3.55 -0.17", "C -3.69 -0.70 -0.03", "C -2.50 -1.42 -0.24", "C -2.49 1.41 0.42", "C -2.48 2.84 0.31", "C 0.01 -2.89 -0.14", "C 1.22 -3.55 -0.14", "H -1.63 -0.91 -0.70", "H -1.88 0.95 1.26", "H 0.06 1.83 0.67", "H 1.57 0.91 -0.10", "H 1.58 -0.91 -0.23", "H 0.00 -1.81 -0.07"]}, "run_times": ["relaxation with r²SCAN+rVV10 in our DFT code (2 atoms): 4 s on 8 vCPUs (AMD EPYC).", "starting structures, relaxed by the learned potential PET-MAD-S 1.6 (72 atoms): 65 s on 4 vCPUs (AMD EPYC).", "r²SCAN+rVV10 relaxations in our DFT code, with searches for lower electronic states, 12 runs (72 to 73 atoms): 57 to 550 s each on 16 vCPUs (AMD EPYC).", "a search for resting places and paths, by the learned potential PET-MAD-S 1.6 (73 atoms): 1,061 s on 8 vCPUs (AMD EPYC).", "r²SCAN+rVV10 climbing elastic band in our DFT code, with a search for lower electronic states at its top, 6 runs (73 atoms): 440 to 2,073 s each on 16 vCPUs (AMD EPYC, Intel Xeon).", "single points in our DFT code, with searches for lower electronic states, by r²SCAN+rVV10, rev-vdW-DF2, RPBE, 5 runs (1 to 73 atoms): 134 to 395 s each on 16 vCPUs (AMD EPYC, Intel Xeon).", "HSE06+rVV10 single point in our DFT code, started from r²SCAN+rVV10's, with searches for lower electronic states, 4 runs (1 to 73 atoms): 26 to 76 s each on one H200.", "single points in our DFT code, with searches for lower electronic states, by r²SCAN+rVV10 (72 atoms): 104 s on 16 vCPUs (AMD EPYC).", "r²SCAN+rVV10 relaxation of the solid metal in our DFT code (1 atoms): 9 s on 8 vCPUs (AMD EPYC)."]}